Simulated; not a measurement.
{"formula": "MgCo", "space_group": "Fd-3m", "property": "phonon spectrum", "method": {"name": "harmonic phonons by finite displacements in r²SCAN", "program": "The DFT code for the forces and phonopy 4.13 for the interpolation, with our own scripts for the force constants and sums", "known_error": "Our tests against measurement had no spectrum whose electrons changed their state."}, "notes": ["The remaining notes are on the crystal's structure and ground state.", "r²SCAN puts the magnetic metals Cr, Fe and Co too low in energy beside many of their compounds, so one that has been made can seem unstable, most of all where that element is among its competing phases.", "r²SCAN can give a metal moments that are too large, or that the real one lacks, and can choose the wrong order."], "caution": "Some of these results are doubtful; see the notes after them.", "structure": {"origin_choice": 2, "cell": {"a": 11.351}, "sites": [["Mg", "48f", 0.4256, 0.125, 0.125], ["Co", "16c", 0, 0, 0], ["Co", "32e", 0.2016, 0.2016, 0.2016]], "relaxed_in": "r²SCAN", "starting_structure": "a calculated one from the Materials Project"}, "values": {"has_imaginary_modes": null, "highest_frequency_cm-1": null, "mean_frequency_cm-1": null, "zero_point_energy_meV_per_atom": null, "vibrational_entropy_J_per_K_mol_atoms": null, "isochoric_heat_capacity_J_per_K_mol_atoms": null}, "ground_state": {"method": "r²SCAN", "program": "dft", "energy_above_hull_meV_per_atom": 42, "magnetic_order": "ferromagnetic"}, "notes_on_the_results": {"notes": ["The spectrum isn't settled, since shifts of the atoms by about 0.003 Å changed the energy or the moments by more than harmonic forces allow.", "So the following numbers, which the forces give all the same, don't count as values. They may be far off, and show neither that the crystal is stable nor that it would distort. They were found by frozen waves at 3 distinct wavevectors, interpolated by phonopy from a superlattice that is at least 16 Å across. The lowest mode is 1357i cm⁻¹ at Γ.", "At Γ the optical modes are at 1357i, 63i (×3), 97 (×3), 112 (×2), 135 (×3), 139 (×3), 144 (×3), 152 (×2), 165 (×3), 173 (×3), 180 (×3), 183 (×3), 187 (×2), 210 (×3), 217 (×2), 223 (×3), 229, 229, 238 (×3), 238 (×2), 247 (×3), 249 (×3), 251, 267 (×3), 268 (×3), 299 (×3), 308 (×3) and 496 cm⁻¹. The whole spectrum's top is 514 cm⁻¹.", "On the zone's boundary, where a wave doubles the cell, the lowest mode at each point is 1117i cm⁻¹ at L and 599i cm⁻¹ at X.", "With every imaginary mode, which is 10.5% of all, taken as a real one of the same size, the sums over the zone give a mean frequency of 219 cm⁻¹, a zero-point energy of 40.8 meV per atom, and at 298 K an entropy of 28.0 and a heat capacity of 22.5 J/(K·mol of atoms)."]}, "run_times": {"this_property": ["r²SCAN single point, 22 runs (spin-polarised): from 21 s (24 atoms, 6×6×6 k-mesh) to 26 min (48 atoms, 108 k-points) on 16 vCPUs, summing to 5.0 h.", "phonopy, phonon spectrum and thermal properties from given force constants (24 atoms): 3 s on 4 vCPUs (AMD EPYC).", "Together these used 81 vCPU-hours."]}}